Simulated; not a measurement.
{"formula": "Li3MnPu2Se6", "space_group": "C2/m", "property": "relaxed structure and formation energy", "method": {"name": "r²SCAN", "program": "dft", "known_error": "On compounds of Pa to Cm in our tests, with or without rVV10, it missed over 50 measured formation enthalpies by 0.07 to 0.08 eV per atom and 147 volumes by 2.2% on average."}, "notes": ["A learned potential took the relaxation's first steps, and DFT finished it. No distortion of lower symmetry was looked for, except any that an order of spins or orbitals brings, so the crystal may be unstable against one.", "The values with spin–orbit coupling rest on a further run, with no atom moved and the spins started along c. All the others leave it out. With Pa to Cm we haven't tested the coupling's effect on the formation energy against measurement, and it can differ much between functionals and between programs.", "The hull is built from a list of measured and predicted phases of these elements, in the same method. Most of those were relaxed by a learned potential and then loosely by DFT, which in a few left the potential's cell as it was.", "In our tests the cohesive energies of 22 transition metals missed by 0.4 eV per atom on average, and a compound carries its elements' errors in proportion.", "In our tests the cohesive energies of Th to Cm missed by up to 1 eV per atom.", "The density takes Pu's mass number as 244.", "The states at the Fermi level are averaged over about 0.1 eV.", "A label such as Li1 counts that element's sites, in the structure's order.", "Our list of phases has no other structure of this formula, so none was compared.", "A partly filled 5f shell has several states in r²SCAN, and a calculation can end in one that is up to 0.1 eV per atom above the lowest, with another gap and another ranking of the magnetic orders.", "The moments on plutonium are the spins alone, without the orbital moment, which opposes the spin and is usually as large or larger. The real moments on plutonium, and their order, may be quite different, or they may vanish. With five 5f electrons plutonium's real moment is about 1 μB at most, and with six it is zero, so a larger spin here doesn't mean a larger real moment.", "Plutonium has no stable isotope, so this crystal is radioactive.", "r²SCAN puts the filled 5f levels of plutonium too high and the empty ones too low, which can close a gap, and then makes its magnetic order unreliable.", "Without a U, r²SCAN can turn an insulating sulfide or selenide with moments into a metal, as r²SCAN did GaV₄S₈ in our tests, though most such metals had no gap in HSE06 either.", "r²SCAN can give a metal moments that are too large, or that the real one lacks, and can choose the wrong order."], "caution": "Some of these results are doubtful; see the notes after them.", "structure": {"cell": {"a": 7.025, "b": 12.023, "c": 6.834, "beta": 109.44}, "sites": [["Li", "2a", 0, 0, 0], ["Li", "4g", 0, 0.3354, 0], ["Mn", "2d", 0, 0.5, 0.5], ["Pu", "4h", 0, 0.1665, 0.5], ["Se", "4i", 0.264, 0, 0.7482], ["Se", "8j", 0.2451, 0.3384, 0.7499]], "relaxed_in": "r²SCAN", "before_relaxation": {"source": "a calculated one from the Alexandria database", "space_group": "C2/m", "cell": {"a": 6.923, "b": 12, "c": 6.816, "beta": 109.7}, "sites": [["Li", "2a", 0, 0, 0], ["Li", "4g", 0, 0.3354, 0], ["Mn", "2d", 0, 0.5, 0.5], ["Pu", "4h", 0, 0.167, 0.5], ["Se", "4i", 0.2649, 0, 0.7465], ["Se", "8j", 0.2425, 0.3409, 0.7504]]}}, "values": {"formation_energy_eV_per_atom": -1.507, "energy_above_hull_meV_per_atom": 8, "cohesive_energy_eV_per_atom": 3.97, "band_gap_eV": 0.0, "states_at_fermi_level_per_eV_per_atom": 0.51, "unenhanced_sommerfeld_coefficient_mJ_per_K2_per_mol_of_atoms": 1.2, "density_g_per_cm3": 6.33, "volume_Å3_per_atom": 22.68, "magnetic_order": "ferromagnetic", "kind_of_order_is_decided_in_this_method": false, "net_moment_μB_per_formula_unit": 14.0, "formation_energy_with_spin_orbit_eV_per_atom": -1.507, "band_gap_with_spin_orbit_eV": 0.0, "states_at_fermi_level_with_spin_orbit_per_eV_per_atom": 0.53, "dimensions_of_bonding": 3, "is_polar": false, "nearest_neighbours_Å": {"Mn–Se": 2.74, "Li–Se": 2.78, "Pu–Se": 2.86}, "neighbours": {"Li1": "6 Se (4 at 2.80 and 2 at 2.92 Å) [LiSe₆ octahedron]", "Li2": "6 Se (2 at 2.78, 2 at 2.80 and 2 at 2.91 Å) [LiSe₆ octahedron]", "Mn": "6 Se (2 at 2.74 and 4 at 2.77 Å) [MnSe₆ octahedron]", "Pu": "6 Se (4 at 2.86 and 2 at 2.87 Å) [PuSe₆ octahedron, angles 86 to 92°]", "Se1": "1 Mn at 2.74 Å, 3 Li (2 at 2.78 and 1 at 2.92 Å) and 2 Pu at 2.87 Å", "Se2": "1 Mn at 2.77 Å, 3 Li (2 at 2.80 and 1 at 2.91 Å) and 2 Pu at 2.86 Å"}, "shortest_distances_of_other_pairs_Å": {"Li–Mn": 3.95, "Li–Li": 3.96, "Li–Pu": 3.96}, "lowest_mixture_of_other_formulas": [{"formula": "Li2Se", "space_group": "Fm-3m", "share_of_atoms": 0.375, "formation_energy_eV_per_atom": -1.429, "structure_is_from": "the Materials Project"}, {"formula": "PuSe2", "space_group": "P2_1/c", "share_of_atoms": 0.25, "formation_energy_eV_per_atom": -1.661, "structure_is_by_analogy": true}, {"formula": "Pu2Se3", "space_group": "Pnma", "share_of_atoms": 0.208, "formation_energy_eV_per_atom": -1.955, "structure_is_from": "the Materials Project"}, {"formula": "MnSe", "space_group": "F-43m", "share_of_atoms": 0.167, "formation_energy_eV_per_atom": -0.94, "structure_is_from": "the Materials Project"}], "energy_above_that_mixture_meV_per_atom": 8}, "notes_on_the_results": {"notes": ["Through its 6 Se, each Li shares edges with 6 Li, 2 Mn and 4 Pu, and corners with 2 Mn and 4 Pu. Through its 6 Se, Mn shares edges with 6 Li and 6 Pu, and corners with 6 Li. Through its 6 Se, Pu shares edges with 6 Li, 3 Mn and 3 Pu, and corners with 6 Li.", "The formation energy is relative to bcc Li, antiferromagnetic δ-Mn (lower in r²SCAN than its usual form), distorted δ-Pu (not its usual form, antiferromagnetic in r²SCAN, unlike the real metal) and trigonal Se.", "The MnSe in the mixture lies 40 meV per atom below its usual form, which is in space group Fm-3m (COD 1541251).", "The magnetic order is undecided, since the lowest states are too close to rank with confidence."]}, "run_times": {"relaxation_and_ground_state": ["The learned potential PET-OMat, first guess at the structure, which DFT may not use (12 atoms): 10 s on 4 vCPUs (AMD EPYC).", "r²SCAN single point (12 atoms, 36 k-points, spin-polarised): 1.7 min on 4 vCPUs (Intel Xeon).", "r²SCAN single point, 19 runs (spin-polarised): from 63 s (24 atoms, 96 k-points, light settings) to 15 min (48 atoms, 80 k-points) on 16 vCPUs (Intel Xeon), summing to 74 min.", "r²SCAN single point (24 atoms, 96 k-points, spin-polarised, light settings): 15 min on 32 vCPUs (Intel Xeon).", "r²SCAN relaxation, 2 runs (spin-polarised): 8.2 min (12 atoms, 180 k-points, 7 steps) and 37 min (48 atoms, 24 k-points, 6 steps) on 16 vCPUs (Intel Xeon).", "r²SCAN single point, with its SCF unconverged (24 atoms, 96 k-points, spin-polarised, light settings): 17 min on 16 vCPUs (Intel Xeon).", "r²SCAN single point with band energies, 3 runs (12 atoms, 320 k-points, spin-polarised): from 2.2 min (bands at 23 k-points) to 4.1 min (bands at 244 k-points) on 16 vCPUs (Intel Xeon), summing to 9.3 min.", "r²SCAN single point with density of states (12 atoms, 80 k-points, 640-point k-mesh for the density of states, spin-polarised): 75 s on 16 vCPUs (Intel Xeon).", "r²SCAN+SOC single point with density of states (12 atoms, 80 k-points, 640-point k-mesh for the density of states): 19 min on 16 vCPUs (Intel Xeon).", "Together these used 53 vCPU-hours."]}}